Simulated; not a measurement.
{"formula": "Sc2OCl3", "space_group": "C2/m", "property": "refractive index and optical absorption", "method": {"name": "r²SCAN+rVV10 by independent particles, moved to HSE06's gap, without excitons, local fields, phonons or spin–orbit coupling", "program": "dft", "known_error": "In our tests on 54 crystals with direct gaps over 1.2 eV, it missed the refractive index measured below the gap by 3% on average, while Abbe numbers were about a quarter too high, and absorption near the edge was often only half the measured."}, "notes": ["Local fields would lower the index and the absorption most for light polarised perpendicular to its layers. In our tests on four layered semiconductors, that index less the one within the layers was 0.2 to 0.6 too high, so a large birefringence may be half the real one, and a small one many times too small or of the wrong sign.", "The onsets share the error of HSE06's gap. In our tests on 150 semiconductors to which it gave 1 to 4 eV, HSE06 missed the measured gap by 0.3 eV on average, and was up to about 1 eV too narrow in ionic ones.", "Coordinates of k are in the reciprocal axes of the conventional cell."], "caution": "The crystal's structure or ground state is in some doubt; see the notes after the results.", "values": {"refractive_index_at_long_wavelengths": 2.52, "electronic_permittivity": 6.35, "refractive_index_at_589_nm": 2.32, "refractive_index_at_589_nm_by_polarisation": {"at 18° from c": 1.24, "at 49° from a": 3.32, "along b": 2.76}, "birefringence_at_long_wavelengths": 0.054, "birefringence_at_589_nm": 2.085, "abbe_number": null, "onset_of_direct_absorption_at_1_per_μm_eV": 1.45, "onset_above_band_gap_eV": 0.0, "onset_of_direct_absorption_at_10_per_μm_eV": 1.49, "direct_absorption_at_589_nm_per_μm": 36, "efficiency_of_an_ideal_solar_cell_0.5_μm_thick_by_direct_absorption_percent": 32.6}, "structure": {"cell": {"a": 15.367, "b": 3.583, "c": 9.934, "beta": 121.83}, "sites": [["Sc", "4i", 0.0784, 0, 0.455], ["Sc", "4i", 0.3665, 0, 0.2139], ["O", "4i", 0.0819, 0, 0.6691], ["Cl", "4i", 0.1663, 0, 0.0143], ["Cl", "4i", 0.2805, 0, 0.3864], ["Cl", "4i", 0.4567, 0, 0.7607]], "relaxed_in": "r²SCAN+rVV10", "starting_structure": "a calculated one from the Alexandria database"}, "ground_state": {"method": "r²SCAN+rVV10", "program": "dft", "energy_above_hull_meV_per_atom": 15, "magnetic_order": "none"}, "notes_on_the_results": {"notes": ["Every transition is moved up by 0.39 eV, which makes the least direct gap 1.45 eV, as in HSE06. That is also its band gap, to within 0.02 eV.", "The transition across r²SCAN+rVV10's least direct gap, at the zone-boundary point k = (0, 0, 0.5), is weak: its Kane energy 2|p|²/m is 0.56 eV, as a mean over polarisations. No transition at that point up to 3.0 eV higher has a mean Kane energy of 1 eV. But absorption is strong just above that gap, so the transition across the least direct gap doesn't describe the edge.", "The polarisations' onsets lie close together: their spread, from where one reaches 1 per μm to where all do, is 0.03 eV.", "Up to 8 eV, the mean ε₂, smoothed by 0.1 eV, has peaks of 5.7 at 1.6 eV, 8.0 at 2.0 eV, 6.0 at 2.5 eV and 3.6 at 2.9 eV.", "Light of 589 nm lies above the direct gap, so the index there is the real part of a complex one, which we haven't tested and which can change fast with the wavelength. The mean index doesn't rise from 656 nm to 486, where it is 3.20 and 1.77, so it has no Abbe number.", "Sunlight (AM1.5G) offers 31.1 mA/cm² above the band gap of 1.44 eV, of which a film 500 nm thick on a mirror, with no reflection at its front, absorbs 30.8. With only the radiative loss of a perfect absorber with that gap, a film's efficiency would be 32.6%.", "The remaining notes are on the crystal's structure and ground state.", "At its size, the gap in r²SCAN+rVV10 is typically 20 to 40% too narrow, by our tests, and can be under half the real one."]}, "run_times": {"this_property": ["HSE06 single point with band energies (12 atoms, 81 k-points, bands at 10 k-points): 18 s on 16 vCPUs (AMD EPYC).", "r²SCAN+rVV10 single point with independent-particle optics (12 atoms, 81 k-points, 115 bands, k·p interpolation between the k-points): 69 s on 4 vCPUs (Intel Xeon).", "r²SCAN+rVV10 single point with independent-particle optics (12 atoms, 81 k-points, 1 k-point for the optics, 38 empty bands): 39 s on 4 vCPUs (Intel Xeon).", "Together these used 12 vCPU-minutes."]}}